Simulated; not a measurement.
{"fragment": "Al(C2H5)2F", "formula": "AlC4H10F", "face": "IrAl(110)", "about": "Part of a network of reactions for the thermal atomic layer deposition of IrAl on itself. The slab was cut from the crystal at rev-vdW-DF2's lattice (a = 3.006 Å), and is 6.5 Å thick, with its lowest 50% of atoms held and Al and Ir outermost. In rev-vdW-DF2 it had the lowest surface energy, by only 1 to 3%, of 8 endings of 5 low-index faces that aren't polar, each in its smallest cell, at chemical potentials midway between those of the film's equilibria with its two neighbouring solids. In rev-vdW-DF2's tests of this slab with Cl, CO and an adatom, a finer k-mesh than the energies' moved an energy of adsorption by up to 0.04 eV (2.2%), a wider cell (where the site was the same) by 0.02 eV (1.0%), and more held layers by 0.08 eV (4.1%), where the percentages are of those energies' mean size.", "method": "Plane-wave PAW DFT. rev-vdW-DF2 made the structures and vibrations, from starts that learned potentials proposed, and r²SCAN+rVV10, optB88-vdW and RPBE are single points on those structures. optB88-vdW is close kin to rev-vdW-DF2, so their agreement shows little, and RPBE has no dispersion, so it binds large fragments too weakly. A star marks what is adsorbed. Each fragment is alone in its cell on a clean face, where a film that grows is crowded and rough. Energies are electronic, with no zero-point energy unless they say so. The slab is Al32Ir32, with its lowest 32 atoms held, in a cell of 1.02 nm² by 25 Å, with a dipole correction. Its k-mesh is 2×2 shifted for structures and 3×3 for energies, which are extrapolated from a Gaussian smearing of 0.2 eV. Each energy had a search for lower electronic states. rev-vdW-DF2's also tested for a magnet, and the other methods have spin only where it found one. Free molecules and solids were relaxed in rev-vdW-DF2 too, in cells and meshes of their own, and each method has one cutoff for them and the slab. Atoms count as bonded within 1.22 times the sum of their covalent radii plus 0.1 Å, and hollows of different stacking aren't told apart. Wavenumbers are with the slab held still, so by the reduced mass the stretch of a bond to one of its atoms is too low, by up to about half where that atom is much the lighter.", "search": "The learned potential PET-MAD relaxed 112 starts, which were made by docking it at random sites. It then tried 96 changes to the lowest. Another learned potential relaxed 144 more starts. DFT relaxed 5 of the proposed structures.", "known_errors": ["Against 9 binding energies of H, O and small molecules on Ru, Rh and Ir, derived from measurements, the mean absolute error was 0.33 eV (29% of the mean size) in rev-vdW-DF2, 0.49 (43%) in r²SCAN+rVV10, 0.33 (29%) in optB88-vdW and 0.29 (25%) in RPBE. In rev-vdW-DF2, all of them were too strong. RPBE's error is mostly that of NH₃ and two alkanes, which it binds too weakly or not at all. In rev-vdW-DF2, 7 differences between them of over 0.2 eV (0.61 on average) were 25% off, and 100% had the right sign. So rev-vdW-DF2 missed our pass mark (0.2 eV and 25%, with differences under 50% off and 85% right in sign). Trends between faces are barely tested. No measured case had a halogen, a precursor or a large ligand, or was on Mo or a compound.", "In all 26 whole reactions that were checked against tabulated enthalpies (of metal halides, carbonyls and RuO₄), all four methods put the way from the gaseous precursor to the film too far uphill, by a mean 1.6 to 1.9 eV a molecule (47% to 57% of the mean size). Their spread doesn't show this error, and how it's shared among the steps is unknown.", "A random 75 early fragments were searched again, about three times as hard and from another seed. In rev-vdW-DF2 that found a state over 0.1 eV lower (3% of a mean formation energy) in 6 of them, by at most 0.8 eV. The larger ones among them had had about 50 to 65 starts on PET-MAD, where later ones have 112."], "first_starts_that_became_something_else_on_PET-MAD": {"Al(C2H5)F* + C2H5*": 4}, "adsorption_energy_eV": {"reaction": "Al(C2H5)2F(g) → Al(C2H5)2F*", "rev-vdW-DF2": -2.26, "r²SCAN+rVV10": -2.64, "optB88-vdW": -2.24, "RPBE": -0.97, "range": "1.67 eV, 82% of their mean size (0.40 eV without RPBE)", "signs": "agree"}, "formation_energy_eV": {"reaction": "Al(solid) + 4 CH4(g) + HF(g) → Al(C2H5)2F* + 3.5 H2(g)", "rev-vdW-DF2": -0.75, "r²SCAN+rVV10": -0.82, "optB88-vdW": -0.98, "RPBE": 0.97, "range": "1.95 eV, 222% of their mean size (0.23 eV without RPBE)", "signs": "differ, but only by RPBE's"}, "desorption": {"about": "Whole, by detailed balance with an ideal gas, assuming that every collision sticks with no barrier, on 15 sites a nm². It may react sooner. The adsorbate's atoms vibrate harmonically on a rigid slab, with imaginary modes and those under 50 cm⁻¹ raised to that, which understates the entropy of what is loosely bound.", "°C": [200, 300, 400], "rev-vdW-DF2_zero_point_change_on_adsorbing_eV": 0.04, "free_energy_of_adsorption_at_10_Pa_eV": {"rev-vdW-DF2": [-0.73, -0.42, -0.11], "r²SCAN+rVV10": [-1.11, -0.8, -0.49], "optB88-vdW": [-0.71, -0.4, -0.09], "RPBE": [0.57, 0.88, 1.18]}, "log10_rate_constant_per_s": {"rev-vdW-DF2": [-3.8, 0.2, 3.0], "r²SCAN+rVV10": [-7.9, -3.1, 0.2], "optB88-vdW": [-3.7, 0.3, 3.1], "RPBE": [9.9, 11.6, 12.7], "range": [17.8, 14.7, 12.5], "range_without_RPBE": [4.2, 3.4, 2.9]}}, "in_rev-vdW-DF2": {"bonded": "Al to 2 Al and 2 Ir; C to 1 Ir; F to 1 Al", "bonds_to_the_slab_Å": {"Al1–Ir(s)": [2.46, 2.68], "Al1–Al(s)": [2.74, 3.12], "C9–Ir(s)": [2.24], "F16–Al(s)": [1.91]}, "own_bonds_Å": {"Al1–C2": 1.97, "C2–C5": 1.53, "Al1–C9": 2.46, "C9–C12": 1.53, "Al1–F16": 1.83}, "bader_charge_e": 0.25, "bader_charges_e": {"Al1": 2.2, "C2": -0.65, "C5": 0.04, "C9": -0.27, "C12": 0.02, "F16": -0.95}, "work_function_eV": {"clean": 5.22, "with_it": 4.75}, "d_band_centre_of_the_bonded_atoms_when_clean_eV": -1.69, "largest_move_of_a_slab_atom_Å": 0.28, "wavenumbers_cm-1": "36 67 83 97 121 145 160 195 208 225 234 257 278 284 326 406 492 587 613 637 902 914 937 954 991 993 1168 1185 1189 1213 1361 1366 1391 1414 1433 1436 1438 1451 2856 2896 2906 2915 2918 2950 2952 2973 2975 2987", "poses_and_their_eV_above_it_on_the_structures_mesh": [["Al to 2 Al and 2 Ir; C to 1 Ir; F to 1 Al", 0.0], ["Al to 2 Al and 2 Ir; C to 1 Ir; F to 1 Al", 0.03], ["Al to 2 Al and 2 Ir; C to 1 Ir; F to 1 Al", 0.1], ["Al to 1 Al and 1 Ir; F to 1 Al", 0.37]], "structure_Å": "Al1 0.00 0.00 1.95; C2 0.24 -0.90 3.69; H3 0.74 -0.22 4.39; H4 -0.79 -1.02 4.06; C5 0.94 -2.26 3.67; H6 1.98 -2.20 3.30; H7 0.41 -2.98 3.02; H8 0.99 -2.71 4.68; C9 1.64 1.81 2.20; H10 1.85 2.89 2.18; H11 0.75 1.78 2.86; C12 2.82 1.11 2.89; H13 3.78 1.42 2.45; H14 2.79 0.01 2.82; H15 2.85 1.39 3.96; F16 -1.37 1.21 2.06; Al(s) -1.51 1.45 0.18; Al(s) 2.10 -1.12 -0.08; Ir(s) 1.26 1.39 0.03; Ir(s) -0.54 -1.09 -0.20"}, "run_times": ["a search for a fragment's poses with the learned potential PET-MAD (80 atoms): 992 s on 16 vCPUs (Intel Xeon).", "relaxations with a learned potential, and not DFT (80 atoms): 42 s on one shared H100.", "rev-vdW-DF2 relaxation of a slab, 6 runs (64 to 80 atoms): 18 to 250 s each on 16 vCPUs (AMD EPYC, Intel Xeon).", "rev-vdW-DF2 single point on a slab, with a search for lower electronic states, 3 runs (64 to 80 atoms): 13 to 170 s each on 16 vCPUs (AMD EPYC).", "r²SCAN+rVV10 single point on a slab, with a search for lower electronic states, 2 runs (64 to 80 atoms): 79 to 96 s each on 16 vCPUs (AMD EPYC).", "optB88-vdW single point on a slab, with a search for lower electronic states, 2 runs (64 to 80 atoms): 30 to 59 s each on 16 vCPUs (AMD EPYC, Intel Xeon).", "RPBE single point on a slab, with a search for lower electronic states, 2 runs (64 to 80 atoms): 19 to 88 s each on 16 vCPUs (AMD EPYC, Intel Xeon).", "rev-vdW-DF2 force constants of an adsorbate by finite differences in the DFT code, 3 runs (80 atoms): 296 to 590 s each on 16 vCPUs (AMD EPYC, Intel Xeon)."]}